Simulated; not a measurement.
{"formula": "ZrNiZnAl", "space_group": "F-43m", "property": "optical response and colour of a metal", "method": {"name": "r²SCAN", "program": "dft", "known_error": "In our tests on 21 metals, its reflectance near 633 nm missed the measured one by 4 percentage points in the median, but by 19 to 28 in copper, TiN and AuAl₂, and in an earlier test by 38 in VN."}, "notes": ["The spectrum is that of independent particles, without local fields or spin–orbit coupling. The free electrons' damping isn't calculated, but taken as 0.1 eV. The transitions between bands are smeared by 0.1 eV, and their lifetimes, which would smooth peaks and dips, are left out.", "A reflectance is a flat surface's at normal incidence, and the colour is that of its mirror reflection in daylight. They and ε are means over polarisations. The film is free-standing and has that mean ε, and the sunlight is AM1.5G. The sphere is far smaller than the wavelength, and a value for a range is a mean over photon energy. The dip is the lowest clear local minimum from 390 to 750 nm, and its place is only rough.", "The lowest plasmon is taken as the first energy at which ε₁ rises through zero with an ε₂ under 2, or under 5 if that zero is sharp. The strongest peak of energy loss can lie far higher. Over 8 eV ε₁ often grazes zero, so the plasmon can be many eV wide, and another zero could have counted. Its energy hasn't been tested against measurement."], "values": {"unscreened_plasma_energy_of_free_electrons_eV": 5.0, "lowest_plasmon_eV": 15.8, "interband_onset_eV": 0.69, "reflectance_percent": {"450 nm": 48, "550 nm": 40, "633 nm": 47, "650 nm": 48}, "permittivity_at_633_nm": {"ε1": 3.2, "ε2": 16}, "dip_in_reflectance": {"wavelength_nm": 530, "reflectance_percent": 40}, "interband_ε2": {"0.5 eV": 0.18, "0.75 eV": 1.4, "1 eV": 9.8, "1.25 eV": 24, "1.5 eV": 28, "2 eV": 15, "3 eV": 19, "5 eV": 11}, "colour_CIELAB": {"L*": 71, "a*": 7, "b*": -6, "C*": 10}, "sunlight_absorbed_by_an_opaque_piece_percent": 48, "daylight_through_a_10_nm_film_percent": 32, "absorption_of_a_small_sphere_in_water_um2_per_um3": {"400 to 700 nm": 11, "700 to 1350 nm": 4.9}, "mean_interband_ε2_from_800_to_2500_nm": 13}, "structure": {"cell": {"a": 6.216}, "sites": [["Zr", "4a", 0, 0, 0], ["Ni", "4c", 0.25, 0.25, 0.25], ["Zn", "4d", 0.75, 0.75, 0.75], ["Al", "4b", 0.5, 0.5, 0.5]], "relaxed_in": "r²SCAN", "starting_structure": "a calculated one from the Alexandria database"}, "ground_state": {"method": "r²SCAN", "program": "dft", "energy_above_hull_meV_per_atom": 95, "magnetic_order": "none"}, "notes_on_the_results": {"notes": ["The mean ε₁ first rises through zero at 0.86 eV, but with an ε₂ of 6.5 that is too damped to count as a plasmon. The lowest zero that is sharp, or has little loss, is the plasmon at 15.80 eV.", "Up to 8 eV, the mean ε₂ of the transitions between bands has local peaks of 28 at 1.4 eV and 21 at 3.6 eV. It first reaches 1 at 0.69 eV. A clear window, in which it stays under 1 just above the plasmon, is looked for only where the plasmon lies under 5 eV.", "Between 0.5 and 5 eV, a small sphere of it in water absorbs with its most prominent peak at 0.84 eV, where its cross-section for each volume is 14 μm² per μm³ and ε is −2.8 + 6.4i. By 5 eV that cross-section has risen further, to 48. The sphere's plasmon needs ε₁ near −3.5 and a small ε₂."]}, "run_times": {"this_property": ["r²SCAN single point with independent-particle optics (4 atoms, 1,024 k-points, 53 bands, k·p interpolation between the k-points): 30 s on 4 vCPUs (Intel Xeon)."]}}